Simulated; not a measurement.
{"film": "amorphous InGaZnO₄ (cooled at 270 K/ps)", "defect": "one added H", "method": "Plane-wave PAW DFT in VASP 6.6.1, with the potentials In_d, Ga_d_GW, Zn, O and H, at 450 eV, in a periodic amorphous cell of about 72 metal atoms, made self-consistent at the one k-point (¼, ¼, ¼). Each run begins with a rough one in PBEsol, which in a charged cell gives a BRMIX warning, as it starts from neutral atoms. Every run is a single point at a structure that r²SCAN relaxed in our DFT code, in a cell that a learned potential had quenched. A defect's structure is a minimum from a search about one site. It needn't be the lowest there, nor its charge the stable one. The cell has one defect for about 100 O, and a uniform background cancels any charge. Its O are matched to the perfect film's by the least movement, which also names any vacant site, and a distance from the defect is from the nearest of that site and its H. r²SCAN and LAK are meta-GGAs, and HSE06 is a screened hybrid. A shift is a core electron's binding energy, as XPS sees it, less its element's mean in the perfect cell. An initial-state shift has no hole, and is that of the depth of r²SCAN's 1s level, for the metals too. A shift with the hole comes from the cost in total energy of taking an electron from one atom's O 1s, In 3d, Ga 2p or Zn 2p shell and out of the cell, while the valence electrons relax, without spin, and the atoms and the other core electrons are held. That cost less the 1s level's depth is set against its mean over eight O, or two atoms of that metal, drawn at random from the perfect cell, and the difference is added to the initial-state shift. A defect's cell is aligned with the perfect one on the levels of the half of the atoms that lie furthest from the defect. The atoms described are any hydroxyl's O, the nearest metal to any H on metal and, where electrons are trapped, the nearby metal or pair of metals whose spheres gain most s electrons in r²SCAN. Beside an H, those must also match the metals that hold the electrons in our DFT code. If that leaves no O or no metal, the most changed one is added, which is that within 4 Å whose 1s level the defect moves most, up or down. In, Ga and Zn count as bonded to O within 2.65, 2.35 and 2.5 Å, and to H within 2.45, 2.2 and 2.25, and H to O within 1.3.", "film's_making": "The film is modelled by 8 cubic, periodic and stoichiometric cells of 168 atoms, with no surface and no hydrogen of their own. A learned potential cooled each from a melt, at 270 K/ps from 1,900 to 700 K, at no pressure. r²SCAN relaxed the cells to zero pressure, though a cube keeps a shear stress of about 1 GPa, and aged them: it put a vacancy (neutral, and +2) or a proton at each O, or a hydride beside each metal atom, relaxed, undid that and relaxed again, and kept any form that was over 0.04 eV lower with no O–O or metal–metal bond. A wider search can still find lower ones. A sputtered or ALD film isn't made so, and its structure may differ.", "known_errors": "An initial-state shift can have the wrong sign beside a defect: in our first 450 or so defects, r²SCAN's hole added 0.4 to 1.0 eV at a hydroxyl, and took 0.3 to 1.0 eV from a metal with trapped electrons, 0.2 ± 0.1 from a hydride's metal and 0.1 ± 0.2 from an O beside a vacancy. Beside a charged defect that was alone, with no free carriers, the shifts would be roughly 0.2 eV higher for each positive charge and lower for each negative one, which can be 100% of them, and that isn't added. The few drawn atoms leave the zero of the shifts with a hole unsure by about 0.04 eV, or 8% of a shift of 0.5 eV. In five defects' cells, a cutoff of 600 eV or four k-points moved r²SCAN's shifts by at most 0.01 eV, or 2% of their mean size. Between gases, such shifts were within about 5% of those of PySCF with all electrons, though each metal had only two or three gases. No larger cell was tried, and no second code has repeated a film.", "lab_check": "Against hydroxyls' measured O 1s shifts in eight crystalline hydroxides and oxyhydroxides, r²SCAN's were 14% (0.16 eV) off on average, mostly too small, which passes our bar of 25%. LAK's and HSE06's were 12% off. In amorphous InGaZnO₄, ZnGa₂O₄ and ZnAl₂O₄, seven separations of O 1s from a metal's line, less the same in that metal's own oxide, were 92% (0.23 eV) off in r²SCAN, which misses that bar, though the sources themselves scatter by 0.1 to 0.3 eV. The shifts of metal–metal bonds in GaSe and InSe had the right sign and were 33% too small, but are too few for a test. No shift at a vacancy or a hydride was checked.", "series": "XPS shifts: added H atoms in amorphous InGaZnO₄ (cooled at 270 K/ps)", "cell": {"name": "cell 6, site 80", "atoms_with_no_defect": "In24 Ga24 Zn24 O96", "side_Å": 12.91, "film's_density_g/cm³": 5.75}, "charge": "−1", "hydrogen_is": "a hydroxyl", "atoms_within_4_Å_of_the_defect_or_described_below,_by_their_numbers_in_this_cell,_xyz_in_Å": "H 168: 0.00 0.00 0.00; O 77: 0.67 -0.62 0.39; O 80: -1.20 1.04 -0.67; Zn 48: -2.58 -0.23 -0.04; In 18: 2.61 0.08 -0.34; In 2: -0.38 -2.48 1.03; O 108: -1.90 -2.03 -0.35; O 157: 0.19 2.80 1.08; Ga 42: -0.45 1.75 2.45; O 160: 1.97 2.10 -1.26; O 124: 2.38 -1.29 -2.00; In 5: -1.81 0.88 -2.73; In 11: -1.31 3.11 -0.42; Ga 31: 1.94 2.86 0.51; O 141: -0.96 -0.98 -3.27; O 72: 2.97 1.55 1.18; Ga 30: -0.88 -0.43 3.51; O 99: 1.62 -3.32 0.40; Zn 52: 1.02 -0.87 -3.49; Ga 46: 1.94 -2.96 -1.39; O 104: 0.74 -2.54 2.85; O 130: -3.58 0.08 1.54; O 115: 3.57 -1.38 0.78; Zn 53: 2.48 -2.29 2.02; O 146: 0.25 -3.31 -2.14", "about_this_form": ["Its H is bonded as at charge +1, and metals nearby trap the two further electrons. Except in Ga-rich films with no In, such forms nearly always lie over their site's form at +1 in HSE06, even with the Fermi level at the conduction edge."], "atoms": [{"line": "O 1s of atom 77", "is": "a hydroxyl's O", "neighbours_(and_how_many_O_each_metal_has)": "In at 2.18 Å (6 O), In at 2.23 Å (6 O); H at 0.992 Å", "from_the_defect_Å": 0.99, "in_the_perfect_film": "Ga at 1.82 Å (4 O), Ga at 1.85 Å (5 O)", "moved_from_there_Å": 2.1, "initial-state_shift_in_r²SCAN_eV": -0.18, "of_which_the_change_from_the_perfect_film_eV": 0.1, "shift_with_the_hole_eV": {"r²SCAN": 0.24, "LAK": 0.38, "HSE06": 0.23}}, {"line": "Ga 2p of atom 30", "is": "a metal with a share of the trapped electrons", "neighbours": "O at 1.84, 1.96 and 1.99 Å; nearest metal Ga at 2.46 Å", "from_the_defect_Å": 3.64, "in_the_perfect_film": "O at 1.82, 1.85, 1.98, 1.99 and 2.15 Å; nearest metal Ga at 2.81 Å", "moved_from_there_Å": 0.47, "s_electrons_gained_in_r²SCAN": 0.12, "initial-state_shift_in_r²SCAN_eV": 0.45, "of_which_the_change_from_the_perfect_film_eV": 0.31, "shift_with_the_hole_eV": {"r²SCAN": 0.07, "LAK": 0.04, "HSE06": 0.05}}, {"line": "Ga 2p of atom 42", "is": "a metal with a share of the trapped electrons", "neighbours": "O at 1.84, 1.91 and 1.95 Å; nearest metal Ga at 2.46 Å", "from_the_defect_Å": 3.04, "in_the_perfect_film": "O at 1.82, 1.82, 1.88 and 1.90 Å; nearest metal Ga at 3.07 Å", "moved_from_there_Å": 0.22, "s_electrons_gained_in_r²SCAN": 0.11, "initial-state_shift_in_r²SCAN_eV": 0.14, "of_which_the_change_from_the_perfect_film_eV": 0.14, "shift_with_the_hole_eV": {"r²SCAN": -0.25, "LAK": -0.29, "HSE06": -0.28}}], "other_atoms_within_4_Å": {"columns": "the atom (and its neighbours), its distance from the defect in Å, its initial-state shift in r²SCAN, and the change in that from the perfect film, in eV", "rows": ["O 80 (In2Zn) 1.73 -0.57 0.31", "Zn 48 (4 O) 2.59 -0.44 0.30", "In 18 (6 O, was 5 O) 2.63 -0.41 -0.30", "In 2 (6 O, was 5 O) 2.71 0.12 -0.17", "O 108 (In2Zn2, was In2Zn) 2.80 -0.40 0.09", "O 157 (InGa2) 3.01 0.00 0.03", "O 160 (In2Ga2) 3.15 0.40 -0.05", "O 124 (In2GaZn, was InGaZn) 3.36 -0.02 0.23", "In 5 (6 O) 3.39 -0.47 0.20", "In 11 (5 O) 3.40 -0.30 0.16", "Ga 31 (4 O) 3.49 -0.19 -0.10", "O 141 (In2Zn2) 3.55 -0.06 0.20", "O 72 (In2Ga) 3.56 -0.30 -0.36", "O 99 (InGaZn2) 3.71 0.21 -0.36", "Zn 52 (5 O) 3.74 0.01 0.20", "Ga 46 (4 O) 3.80 -0.01 0.04", "O 104 (InGaZn, was InGa2Zn) 3.89 -0.09 -0.55", "O 130 (InGaZn) 3.90 -0.18 0.19", "O 115 (In2Zn) 3.90 -0.58 -0.37", "Zn 53 (4 O) 3.93 -0.12 -0.34", "O 146 (InGa2Zn) 3.94 0.03 0.11"]}, "initial-state_shifts_in_r²SCAN_of_the_cell's_95_O_other_than_a_hydroxyl's": {"mean_change_from_the_perfect_film_of_the_12_within_4_Å_eV": -0.04, "greatest_eV": {"here": 0.78, "at_the_same_sites_in_the_perfect_film": 0.85}, "number_over_+0.8_eV": {"here": 0, "at_the_same_sites_in_the_perfect_film": 1}}, "rough_addition_to_the_shifts_beside_the_defect_if_it_were_alone,_with_no_background_or_free_carriers,_as_a_point_charge_in_the_film's_calculated_static_permittivity_eV": -0.21, "mean_seconds_for_one_hole_on_16_vCPUs,_with_the_last_two_starting_from_r²SCAN's_orbitals": {"the start in PBEsol": 270, "r²SCAN": 417, "LAK": 552, "HSE06": 2865}, "run_times": ["r²SCAN ground state, with core levels and field gradients, in VASP, 2 runs (168 to 169 atoms): 583 to 670 s each on 16 vCPUs (AMD EPYC, Intel Xeon).", "single points with a core hole in r²SCAN, then LAK, then HSE06, in VASP, 3 runs (169 atoms): 3,811 to 4,476 s each on 16 vCPUs (AMD EPYC, Intel Xeon).", "LAK ground state, with core levels and field gradients, in VASP (169 atoms): 842 s on 16 vCPUs (AMD EPYC).", "HSE06 ground state, with core levels and field gradients, in VASP (169 atoms): 2,554 s on 16 vCPUs (Intel Xeon)."]}